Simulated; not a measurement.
{"formula": "CsTl2PuCl6", "space_group": "P2_1/c", "property": "magnetic ordering temperature, exchange couplings and magnons", "method": {"name": "r²SCAN+U (U = 1 eV on Pu) fit to collinear orders' energies, with a classical Monte Carlo", "program": "The DFT code and UppASD 6.0.2", "known_error": "Our tests had too few crystals with such spins to give its error."}, "notes": ["These values belong to the calculated collinear order, which may well not be the real one, and another order would have others.", "The couplings are from the energies of collinear orders, with the relaxed crystal held. 13 runs were made, in cells of up to 40 atoms. The k-meshes have 8 to 12 points.", "The remaining notes are on the crystal's structure and ground state.", "With spin–orbit coupling a gap in r²SCAN+U is usually too narrow, so it needn't be nearer the real one than the gap without.", "r²SCAN+U can choose the wrong magnetic order, or give one to a crystal that really has none."], "caution": "Some of these results are doubtful; see the notes after them.", "values": {"curie_temperature_K": null}, "structure": {"cell": {"a": 7.551, "b": 8.706, "c": 12.727, "beta": 121.68}, "sites": [["Cs", "2a", 0, 0, 0], ["Tl", "4e", 0.2038, 0.0566, 0.7267], ["Pu", "2d", 0.5, 0, 0.5], ["Cl", "4e", 0.1597, 0.1497, 0.4711], ["Cl", "4e", 0.2338, 0.7445, 0.8858], ["Cl", "4e", 0.4331, 0.1092, 0.2811]], "relaxed_in": "r²SCAN+U (U = 1 eV on Pu)", "starting_structure": "a calculated one from the Alexandria database"}, "ground_state": {"method": "r²SCAN+U", "program": "dft", "energy_above_hull_meV_per_atom": 28, "magnetic_order": "ferromagnetic", "kind_of_order_is_decided_in_this_method": false}, "notes_on_the_results": {"notes": ["Because of the f moments of Pu, none of the figures below is given as a value.", "They are fitted to E = −Σ J e·e over pairs of unit vectors, so a positive J favours parallel spins. There are 4 couplings, out to 8.7 Å, which take in those of longer bonds. The fit misses the energies by 0.00 meV per spin, where those energies span 0.03 meV per spin. The spins are Pu 5.0 μB, by the orders' net moments. Spin–orbit coupling is left out, and the functional describes the f moments of Pu badly, so what follows may be far from the truth.", "No coupling reaches 0.01 meV, so its spins are as good as free, and there are no values.", "The remaining notes are on the crystal's structure and ground state.", "The ground state's moments on plutonium are the spins alone, without the orbital moments that spin–orbit coupling brings. The real moments on plutonium, and their order, may be quite different, or they may vanish.", "The magnetic order is undecided, since the lowest states are too close to rank with confidence. The spins lie 7.6 Å or more apart and hardly couple, so they would be paramagnetic at all but the lowest temperatures."]}, "run_times": {"this_property": ["r²SCAN+U single point, 12 runs (spin-polarised): from 39 s (20 atoms, 12 k-points) to 3.3 min (40 atoms, 8 k-points) on 16 vCPUs (Intel Xeon), summing to 22 min.", "r²SCAN+U single point (20 atoms, 12 k-points, spin-polarised): 2.1 min on 4 vCPUs (Intel Xeon).", "Together these used 6.1 vCPU-hours."]}}